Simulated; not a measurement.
{"formula": "Zr5ZnIn3", "space_group": "P6_3/mcm", "property": "relaxed structure and formation energy", "method": {"name": "r²SCAN", "program": "dft", "known_error": "On alloys and other crystals with few anions or none in our tests, it missed measured formation enthalpies by 0.05 eV per atom and volumes by 1.5% on average. Its competing phases and elements may have used any of our builds. Put on one zero, their energies agreed within 0.13 meV per atom in nine of ten, but about one magnetic run in fifty ended in another state."}, "notes": ["A learned potential took the relaxation's first steps, and DFT finished it. No distortion of lower symmetry was looked for, except any that an order of spins or orbitals brings, so the crystal may be unstable against one.", "The hull is built from a list of measured and predicted phases of these elements, in the same method. Most of those were relaxed by a learned potential and then loosely by DFT, which in a few left the potential's cell as it was.", "In our tests the cohesive energies of 22 transition metals missed by 0.4 eV per atom on average, and a compound carries its elements' errors in proportion.", "The states at the Fermi level are averaged over about 0.1 eV.", "A label such as Zr1 counts that element's sites, in the structure's order.", "The formation energy is relative to ω-Zr (lower in r²SCAN than its usual form), hcp Zn and tetragonal In.", "Our list of phases has no other structure of this formula, so none was compared."], "caution": "Some of these results are doubtful; see the notes after them.", "structure": {"cell": {"a": 8.71, "c": 5.931}, "sites": [["Zr", "4d", "1/3", "2/3", 0], ["Zr", "6g", 0.2703, 0, 0.25], ["Zn", "2b", 0, 0, 0], ["In", "6g", 0.6198, 0, 0.25]], "relaxed_in": "r²SCAN", "before_relaxation": {"source": "a guess, made by putting other elements into another crystal's structure, and relaxing or resizing it with learned potentials", "space_group": "P6_3/mcm", "cell": {"a": 8.714, "c": 5.878}, "sites": [["Zr", "4d", "1/3", "2/3", 0], ["Zr", "6g", 0.2716, 0, 0.25], ["Zn", "2b", 0, 0, 0], ["In", "6g", 0.6206, 0, 0.25]]}}, "values": {"formation_energy_eV_per_atom": -0.393, "energy_above_hull_meV_per_atom": 0, "cohesive_energy_eV_per_atom": 4.52, "band_gap_eV": 0.0, "states_at_fermi_level_per_eV_per_atom": 0.72, "unenhanced_sommerfeld_coefficient_mJ_per_K2_per_mol_of_atoms": 1.7, "density_g_per_cm3": 7.38, "volume_Å3_per_atom": 21.65, "magnetic_order": "antiferromagnetic", "kind_of_order_is_decided_in_this_method": true, "net_moment_μB_per_formula_unit": 0.0, "dimensions_of_bonding": 3, "is_polar": false, "nearest_neighbours_Å": {"Zr–Zn": 2.78, "Zr–In": 2.95, "Zr–Zr": 2.97}, "neighbours": {"Zr1": "8 Zr (2 at 2.97 and 6 at 3.54 Å) and 6 In at 3.10 Å", "Zr2": "2 Zn at 2.78 Å, 5 In (2 at 2.95, 1 at 3.04 and 2 at 3.12 Å) and 8 Zr (4 at 3.54 and 4 at 3.79 Å)", "Zn": "6 Zr at 2.78 Å and 2 Zn at 2.97 Å", "In": "9 Zr at 2.95 to 3.12 Å"}, "shortest_distances_of_other_pairs_Å": {"In–In": 3.63, "Zn–In": 3.63}, "lowest_mixture_of_other_formulas": [{"formula": "Zr5In3", "space_group": "I4/mcm", "share_of_atoms": 0.667, "formation_energy_eV_per_atom": -0.375, "structure_is_by_analogy": true}, {"formula": "ZrIn", "space_group": "P4/mmm", "share_of_atoms": 0.167, "formation_energy_eV_per_atom": -0.434, "structure_is_from": "the Materials Project"}, {"formula": "ZrZn2", "space_group": "Fd-3m", "share_of_atoms": 0.167, "formation_energy_eV_per_atom": -0.374, "structure_is_from": "the Materials Project"}], "energy_above_that_mixture_meV_per_atom": -8}, "notes_on_the_results": {"notes": ["The relaxed crystal is itself among the listed phases, one built by analogy with a form of Zr₅CdIn₃.", "Only some starts reach its moments, and DFT often gives such a metal moments that the real one lacks, so this one's may not be real.", "In its magnetic order, a distortion shifts atoms by up to 0.01 Å, which is averaged out in the structure that is given."]}, "run_times": {"relaxation_and_ground_state": ["The learned potential PET-MAD, first guess at the structure, which DFT may not use (18 atoms): 9 s on 4 vCPUs (Intel Xeon).", "r²SCAN single point, 8 runs (18 atoms): from 9 s (96 k-points, light settings) to 26 s (96 k-points, spin-polarised, light settings) on 4 vCPUs (AMD EPYC), summing to 2.7 min.", "r²SCAN single point, 16 runs: from 8 s (18 atoms, 324 k-points) to 81 s (36 atoms, 48 k-points, spin-polarised, light settings) on 16 vCPUs, summing to 6.8 min.", "r²SCAN relaxation, 5 runs (spin-polarised): from 17 s (18 atoms, 175 k-points, 4 steps) to 93 s (36 atoms, 100 k-points, 3 steps) on 16 vCPUs, summing to 4.9 min.", "r²SCAN single point with band energies (36 atoms, 180 k-points, bands at 48 k-points, spin-polarised): 1.9 min on 16 vCPUs (AMD EPYC).", "Together these used 3.8 vCPU-hours."]}}